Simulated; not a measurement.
{"formula": "KAuI4", "space_group": "P2_1/c", "property": "orbital make-up of the electronic states", "method": {"name": "r²SCAN+rVV10, with Löwdin's projections of the states", "program": "our DFT code", "known_error": "In our tests on 61 crystals, our DFT code and VASP agreed within 0.05 eV on a centre and 1 point on a share nine times in ten, but another choice of orbitals often changes a share by 10 to 60% of itself, and typically moves a centre by 0.1 eV, or by 0.3 for an early metal's d and 0.7 for a metal's p."}, "notes": ["Our DFT code projects the states on free atoms' orbitals, made orthogonal by Löwdin's method, and our own script averages over energy, so counts and shares are approximate.", "A shell's centre is the mean energy of the middle 80% of its filled states, over all its element's atoms, and its marks are the means around their 10% and 90% points. Its count includes its share of the bonds, so a formally empty shell has one too.", "Energies are from the valence-band top, and states are counted down to −12 eV, or −17 for K 3p and I 5p. A shell may have gaps between its marks, so its centre is a mean and needn't be a level. Weight in a distant band can pull a mark far out, and the centre too.", "The shares of the highest filled and the lowest empty state are means over any states that are degenerate with them. Those within 0.3 eV can differ, since a flatter band nearby can outweigh that state.", "The rest of the states lies in shells that aren't named, such as most elements' outer s, or in no orbital, as between the atoms. Most metals' empty p shells aren't projected on, so their neighbours' counts and shares take in part of that weight.", "These states are calculated without spin–orbit coupling, which would split Au 5d and I 5p."], "caution": "The crystal's structure or ground state is in some doubt; see the notes after the results.", "values": {"filled_shells": {"K 3p": {"electrons_per_atom": 6.0, "centre_eV": -13.16, "lower_mark_eV": -13.2, "upper_mark_eV": -12.9}, "Au 5d": {"electrons_per_atom": 9.4, "centre_eV": -4.24, "lower_mark_eV": -5.3, "upper_mark_eV": -2.4}, "I 5p": {"electrons_per_atom": 5.3, "centre_eV": -1.72, "lower_mark_eV": -4.2, "upper_mark_eV": -0.5}}, "shares_within_0.3_eV_of_the_valence_band_top_percent": {"I 5p": 97, "Au 5d": 2, "the rest": 1}, "shares_within_0.3_eV_of_the_conduction_band_bottom_percent": {"I 5p": 75, "Au 5d": 21, "the rest": 5}, "shares_of_the_highest_filled_state_percent": {"I 5p": 97, "Au 5d": 2, "the rest": 1}, "shares_of_the_lowest_empty_state_percent": {"I 5p": 72, "Au 5d": 22, "the rest": 5}}, "structure": {"cell": {"a": 9.675, "b": 6.956, "c": 14.173, "beta": 104.1}, "sites": [["K", "4e", 0.1942, 0.0663, 0.6836], ["Au", "2a", 0, 0, 0], ["Au", "2b", 0.5, 0, 0], ["I", "4e", 0.0871, 0.5723, 0.6892], ["I", "4e", 0.1572, 0.7052, 0.9646], ["I", "4e", 0.3548, 0.2032, 0.4091], ["I", "4e", 0.505, 0.6547, 0.3299]], "relaxed_in": "r²SCAN+rVV10", "starting_structure": "a measured one from the Crystallography Open Database"}, "ground_state": {"method": "r²SCAN+rVV10", "program": "our DFT code", "energy_above_hull_meV_per_atom": 0, "magnetic_order": "none"}, "notes_on_the_results": {"notes": ["The highest energy at which K 3p holds most of the states is −13.11 eV, and the next band begins 0.15 eV above that.", "The remaining notes are on the crystal's structure and ground state.", "The ground state's band edges weren't searched for again with spin–orbit coupling, so its gap with that may be too wide.", "In r²SCAN+rVV10, a gap as narrow as this crystal's is often half the real one, or less."]}, "run_times": {"this_property": ["Our DFT code, r²SCAN+rVV10 single point with density of states (24 atoms, 45 k-points, 192-point k-mesh for the density of states): 2.1 min on 16 vCPUs (AMD EPYC)."]}}